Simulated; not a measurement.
{"film": "amorphous Ga–Zn oxide (Ga:Zn = 5:1)", "defect": "an oxygen vacancy", "method": "Plane-wave PAW DFT in VASP 6.6.1, with the potentials In_d, Ga_d_GW, Zn, O and H, at 450 eV, in a periodic amorphous cell of about 72 metal atoms, made self-consistent at the one k-point (¼, ¼, ¼). Each run begins with a rough one in PBEsol, which in a charged cell gives a BRMIX warning, as it starts from neutral atoms. Every run is a single point at a structure that r²SCAN relaxed in our DFT code, in a cell that a learned potential had quenched. A defect's structure is a minimum from a search about one site. It needn't be the lowest there, nor its charge the stable one. The cell has one defect for about 100 O, and a uniform background cancels any charge. Its O are matched to the perfect film's by the least movement, which also names any vacant site, and a distance from the defect is from the nearest of that site and its H. The O K edge is the absorption of X-rays by one O's 1s electron, in the dipole approximation, as the mean of three polarisations. The cell is made self-consistent, without spin, with a whole 1s electron or half of one taken from that O and from the cell, in the meta-GGA r²SCAN or LAK. With that density held, the empty levels are found at four special k-points. A line's energy is its level, plus the cost in total energy of the whole hole in the same functional, plus one constant for each method, which puts crystalline ZnO's highest peak at 537.6 eV, the median of seven published spectra, which span 1.1 eV. Lines are Gaussians, 1 eV wide at half height, and there are no vibrations or excitations of a second electron. Everything is for 528 to 548 eV. The edge is where the cross-section first reaches 0.25 Mb, the mean energy is weighted by it, and a peak is a maximum that stands out by 3% of the highest. An initial-state shift is the depth of r²SCAN's 1s level with no hole, less the mean in the perfect cell. For that, the levels of the half of the atoms that lie furthest from the defect are aligned with the perfect cell's. The O is the hydroxyl's, or at a vacancy the one within 4 Å whose level the vacancy changes most, up or down. It's compared with the O at the same site of the perfect film. A film's spectrum would be the mean over all its O. In, Ga and Zn count as bonded to O within 2.65, 2.35 and 2.5 Å, and to H within 2.45, 2.2 and 2.25, and H to O within 1.3.", "film's_making": "The film is modelled by 8 cubic, periodic and stoichiometric cells of 174 atoms, with no surface and no hydrogen of their own. A learned potential cooled each from a melt, at 10 K/ps from 1,900 to 700 K, at no pressure. r²SCAN relaxed the cells to zero pressure, though a cube keeps a shear stress of about 1 GPa, and aged them: it put a vacancy (neutral, and +2) or a proton at each O, or a hydride beside each metal atom, relaxed, undid that and relaxed again, and kept any form that was over 0.04 eV lower with no O–O or metal–metal bond. A wider search can still find lower ones. A sputtered or ALD film isn't made so, and its structure may differ.", "known_errors": "At three sites in r²SCAN with a whole hole, a 3×3×3 mesh in place of the four k-points changed the cross-section by 1% on average, and moved the edge and peaks by at most 0.1 eV, though a faint peak can come or go. No larger cell was tried, and no second code has repeated a spectrum.", "lab_check": "Six measured peaks of crystalline β-Ga₂O₃, In₂O₃ and Mg(OH)₂ were compared with our nearest ones. On the scale that we had fixed beforehand, from the highest peaks of ZnO and MgO, r²SCAN's with a whole hole were 1.0 eV off on average, or 30% of the peaks' spacing, which misses our bar of 15%. That matched different peaks of MgO, so after seeing the spectra we set the scale here on ZnO alone. On it the miss is 0.5 eV (15%) with a whole hole in either functional, which is no fresh test. Half a hole does as well on the oxides, but gives no separate first peak in the hydroxide. The heights weren't checked, and we found no measured spectrum of a film like these or of a defect.", "series": "O K edges: oxygen vacancies in amorphous Ga–Zn oxide (Ga:Zn = 5:1)", "cell": {"name": "cell 5, site 133", "atoms_with_no_defect": "Ga60 Zn12 O102", "side_Å": 12.83, "film's_density_g/cm³": 5.2}, "charge": "0", "metals_about_the_vacant_site_in_the_perfect_film": "Ga2Zn", "atoms_within_4_Å_of_the_defect_or_described_below,_by_their_numbers_in_this_cell,_xyz_in_Å": "the vacant site: 0.00 0.00 0.00; Ga 4: 0.59 -0.36 -1.00; Ga 56: -0.54 1.46 0.33; O 116: 0.70 -2.12 -0.47; Zn 69: -0.76 -2.32 0.72; O 97: -0.66 -0.42 -2.43; O 159: 1.65 1.32 1.62; O 96: 2.56 -0.07 -0.82; O 162: -1.46 1.25 2.03; O 111: -2.04 1.89 -0.99; Ga 43: 2.90 0.08 1.03; O 91: 0.19 3.23 0.41; Ga 11: -1.58 1.14 -2.64; O 155: -0.56 -2.06 2.56; O 123: 2.41 -1.39 1.98; O 121: -2.65 -2.25 0.22; Zn 68: 2.48 -2.64 0.33; Ga 17: 2.04 2.92 0.79; Ga 36: 1.13 -1.80 3.19", "O": "atom 123", "is": "the most changed O within 4 Å", "neighbours_(and_how_many_O_each_metal_has)": "Ga at 1.81 Å (4 O), Ga at 1.82 Å (4 O), Zn at 2.07 Å (4 O)", "from_the_defect_Å": 3.41, "in_the_perfect_film": "Ga at 1.83 Å (4 O), Ga at 1.84 Å (4 O), Zn at 2.00 Å (4 O)", "moved_from_there_Å": 0.08, "initial-state_shift_in_r²SCAN_eV": -0.39, "of_which_the_change_from_the_perfect_film_eV": -0.3, "absorption_in_the_perfect_film": {"cross-section_in_Mb_at_every_0.5_eV_from_528_eV": {"r²SCAN, whole hole": "0.00 0.00 0.00 0.00 0.00 0.00 0.00 0.01 0.05 0.15 0.32 0.59 0.88 1.11 1.18 1.13 1.07 0.91 0.83 0.86 0.92 0.99 0.98 0.79 0.59 0.51 0.44 0.38 0.33 0.28 0.26 0.25 0.25 0.24 0.22 0.25 0.27 0.28 0.30 0.30 0.33", "r²SCAN, half a hole": "0.00 0.00 0.00 0.00 0.00 0.00 0.01 0.03 0.07 0.15 0.27 0.41 0.59 0.81 0.97 1.10 1.10 1.04 1.09 1.11 1.07 1.17 1.28 1.15 0.98 0.85 0.70 0.55 0.43 0.36 0.33 0.33 0.30 0.27 0.29 0.31 0.32 0.32 0.32 0.34 0.37", "LAK, whole hole": "0.00 0.00 0.00 0.00 0.00 0.00 0.00 0.02 0.06 0.15 0.33 0.60 0.89 1.11 1.15 1.13 1.05 0.86 0.80 0.83 0.89 0.98 0.93 0.73 0.57 0.49 0.43 0.37 0.32 0.27 0.25 0.25 0.24 0.22 0.21 0.24 0.26 0.27 0.28 0.30 0.33"}, "peaks_in_eV_(and_Mb)": {"r²SCAN, whole hole": "534.9 (1.18), 538.7 (1.01)", "r²SCAN, half a hole": "535.7 (1.12), 537.3 (1.12), 539.0 (1.28)", "LAK, whole hole": "534.9 (1.16), 538.6 (0.99)"}, "edge_eV": {"r²SCAN, whole hole": 532.83, "r²SCAN, half a hole": 532.94, "LAK, whole hole": 532.81}, "mean_energy_eV": {"r²SCAN, whole hole": 538.41, "r²SCAN, half a hole": 538.92, "LAK, whole hole": 538.36}}, "absorption_with_the_defect": {"cross-section_in_Mb_at_every_0.5_eV_from_528_eV": {"r²SCAN, whole hole": "0.00 0.00 0.00 0.00 0.00 0.00 0.00 0.03 0.11 0.26 0.45 0.69 0.93 1.09 1.11 0.99 0.89 0.80 0.76 0.76 0.77 0.75 0.77 0.75 0.66 0.58 0.52 0.46 0.40 0.36 0.34 0.34 0.33 0.29 0.29 0.31 0.32 0.34 0.33 0.32 0.32", "r²SCAN, half a hole": "0.00 0.00 0.00 0.00 0.00 0.00 0.01 0.05 0.12 0.23 0.36 0.51 0.67 0.89 1.01 1.02 1.01 0.98 0.98 0.98 0.93 0.90 0.92 0.92 0.93 0.89 0.79 0.63 0.51 0.46 0.45 0.44 0.37 0.35 0.36 0.37 0.39 0.39 0.36 0.34 0.36", "LAK, whole hole": "0.00 0.00 0.00 0.00 0.00 0.00 0.01 0.03 0.12 0.27 0.46 0.71 0.95 1.08 1.07 0.97 0.86 0.77 0.74 0.75 0.75 0.73 0.75 0.73 0.63 0.54 0.49 0.45 0.40 0.35 0.33 0.34 0.32 0.28 0.28 0.30 0.30 0.32 0.32 0.31 0.32"}, "peaks_in_eV_(and_Mb)": {"r²SCAN, whole hole": "534.8 (1.13)", "r²SCAN, half a hole": "535.3 (1.03), 539.9 (0.93), 546.2 (0.39)", "LAK, whole hole": "534.7 (1.09)"}, "edge_eV": {"r²SCAN, whole hole": 532.47, "r²SCAN, half a hole": 532.59, "LAK, whole hole": 532.44}, "mean_energy_eV": {"r²SCAN, whole hole": 538.62, "r²SCAN, half a hole": 539.06, "LAK, whole hole": 538.56}}, "change_from_the_perfect_film_eV": {"edge": {"r²SCAN, whole hole": -0.36, "r²SCAN, half a hole": -0.35, "LAK, whole hole": -0.36}, "mean energy": {"r²SCAN, whole hole": 0.22, "r²SCAN, half a hole": 0.14, "LAK, whole hole": 0.21}}, "run_times": ["r²SCAN ground state, with core levels and field gradients, in VASP, 2 runs (173 to 174 atoms): 496 to 597 s each on 16 vCPUs (Intel Xeon).", "r²SCAN single point with a core hole, and its absorption at that density, in VASP, 2 runs (173 to 174 atoms): 1,310 to 1,801 s each on 16 vCPUs (Intel Xeon).", "r²SCAN single point with half a core hole, and its absorption at that density, in VASP, 2 runs (173 to 174 atoms): 1,765 to 2,896 s each on 16 vCPUs (AMD EPYC, Intel Xeon).", "LAK single point with a core hole, and its absorption at that density, in VASP, 2 runs (173 to 174 atoms): 1,823 to 1,971 s each on 16 vCPUs (AMD EPYC, Intel Xeon).", "LAK ground state, with core levels and field gradients, in VASP, 2 runs (173 to 174 atoms): 611 to 754 s each on 16 vCPUs (Intel Xeon)."]}